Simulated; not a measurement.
{"formula": "Sc2AuAl2", "space_group": "P4/mbm", "property": "relaxed structure and formation energy", "method": {"name": "r²SCAN", "program": "our DFT code", "known_error": "On alloys and other crystals with few anions or none in our tests, it missed measured formation enthalpies by 0.05 eV per atom and volumes by 1.5% on average. Its competing phases and elements may have used any of our builds. Put on one zero, their energies agreed within 0.13 meV per atom in nine of ten, but about one magnetic run in fifty ended in another state."}, "notes": ["A learned potential took the relaxation's first steps, and DFT finished it. No distortion of lower symmetry was looked for, except any that an order of spins or orbitals brings, so the crystal may be unstable against one.", "The values with spin–orbit coupling rest on a further run, with no atom moved. All the others leave it out. In our tests on six compounds, our DFT code and VASP differed by 0.01 eV per atom on average in the coupling's effect on the formation energy.", "The hull is built from a list of measured and predicted phases of these elements, in the same method. Most of those were relaxed by a learned potential and then loosely by DFT, which in a few left the potential's cell as it was.", "In our tests the cohesive energies of 22 transition metals missed by 0.4 eV per atom on average, and a compound carries its elements' errors in proportion.", "The states at the Fermi level are averaged over about 0.1 eV.", "The formation energy is relative to hcp Sc (ferromagnetic in r²SCAN, unlike the real metal; the moments lower that metal by about 40 meV per Sc atom), fcc Au and fcc Al.", "Our list of phases has no other structure of this formula, so none was compared."], "values": {"formation_energy_eV_per_atom": -0.629, "energy_above_hull_meV_per_atom": 57, "cohesive_energy_eV_per_atom": 4.36, "band_gap_eV": 0.0, "states_at_fermi_level_per_eV_per_atom": 0.64, "unenhanced_sommerfeld_coefficient_mJ_per_K2_per_mol_of_atoms": 1.51, "density_g_per_cm3": 5.91, "volume_Å3_per_atom": 19.17, "magnetic_order": "none", "formation_energy_with_spin_orbit_eV_per_atom": -0.649, "band_gap_with_spin_orbit_eV": 0.0, "states_at_fermi_level_with_spin_orbit_per_eV_per_atom": 0.64, "dimensions_of_bonding": 3, "is_polar": false, "nearest_neighbours_Å": {"Al–Al": 2.57, "Au–Al": 2.57, "Sc–Al": 2.85}, "neighbours": {"Sc": "6 Al (2 at 2.85 and 4 at 2.97 Å), 5 Sc (1 at 3.12 and 4 at 3.49 Å) and 4 Au at 3.30 Å", "Au": "4 Al at 2.57 Å and 8 Sc at 3.30 Å [cuboctahedron]", "Al": "1 Al at 2.57 Å, 2 Au at 2.57 Å and 6 Sc (2 at 2.85 and 4 at 2.97 Å)"}, "lowest_mixture_of_other_formulas": [{"formula": "ScAuAl", "space_group": "P-62c", "share_of_atoms": 0.6, "formation_energy_eV_per_atom": -0.824, "structure_is_from": "the Materials Project"}, {"formula": "ScAl", "space_group": "Pbam", "share_of_atoms": 0.4, "formation_energy_eV_per_atom": -0.479, "structure_is_from": "OQMD"}], "energy_above_that_mixture_meV_per_atom": 57}, "structure": {"cell": {"a": 6.628, "c": 4.364}, "sites": [["Sc", "4g", 0.1666, 0.6666, 0], ["Au", "2b", 0, 0, 0.5], ["Al", "4h", 0.3629, 0.8629, 0.5]], "relaxed_in": "r²SCAN", "before_relaxation": {"source": "a calculated one from the Alexandria database", "space_group": "P4/mbm", "cell": {"a": 6.671, "c": 4.363}, "sites": [["Sc", "4g", 0.1664, 0.6664, 0], ["Au", "2b", 0, 0, 0.5], ["Al", "4h", 0.3636, 0.8636, 0.5]]}}, "notes_on_the_results": {"notes": ["No lower state came from starting with parallel or opposed spins."]}, "run_times": {"relaxation_and_ground_state": ["The learned potential PET-MAD, first guess at the structure, which DFT may not use (10 atoms): 13 s on 4 vCPUs (AMD EPYC).", "Our DFT code, r²SCAN single point, 10 runs (10 atoms): from 7 s (160 k-points, light settings) to 21 s (160 k-points, spin-polarised, light settings) on 4 vCPUs, summing to 1.8 min.", "Our DFT code, r²SCAN single point, 3 runs (20 atoms, spin-polarised, light settings): from 9 s (100 k-points) to 9 s (96 k-points) on 16 vCPUs (AMD EPYC), summing to 27 s.", "Our DFT code, r²SCAN relaxation (10 atoms, 192 k-points, 5 steps): 16 s on 4 vCPUs (AMD EPYC).", "Our DFT code, r²SCAN single point with band energies (10 atoms, 216 k-points, bands at 127 k-points): 7 s on 16 vCPUs (AMD EPYC).", "Our DFT code, r²SCAN single point with density of states (10 atoms, 108 k-points, 864-point k-mesh for the density of states): 12 s on 4 vCPUs (Intel Xeon).", "Our DFT code, r²SCAN+SOC single point with density of states (10 atoms, 108 k-points, 864-point k-mesh for the density of states): 16 s on 16 vCPUs (AMD EPYC).", "Together these used 23 vCPU-minutes."]}}